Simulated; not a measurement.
{"subject": "A step of wet etching: the Al–O bond of AlCl₂(H₂O)–OAl(OH)₂(H₂O), attacked in water by H₃O⁺ (hydrolysis), with 3 further water molecules", "context": "The cluster is a free molecule that stands for one site of Al₂O₃, with no lattice to hold it. A metal starts with at most four neighbours here, fewer than it has in many solids, and so may react far more easily than its film. Its levels include its uptake of water, which is taken to be fast, so they aren't like for like with a nonmetal's. It can take up only the case's own few waters, which it shares with any second metal, so it may still have too few. The etchant is met in acid baths. Clusters and etchants are crossed systematically, so this needn't be a workable etch, and one step's rate isn't a film's etch rate.", "cluster_smiles": "[OH][Al]([OH])(<-[OH2])[O:2][Al:1](<-[OH2])([Cl])[Cl]", "etchant_smiles": "[OH3+:3]", "numbered_atoms": "1 is the centre, 2 leaves it, and 3 or an atom like it attacks. Protons on N, O, S and halogens are free to move, so the names are of the starting forms.", "total_charge": 1, "method": {"search": "A learned potential (OrbMol-v2), with a correction for the solvent that we fitted to DFT, searched at random for the complexes, intermediates and saddles, with protons passing directly or by way of the other molecules. It kept only paths on which the named etchant breaks the named bond, though a water may bind the centre too, and which leave the cluster's other bonds whole. So an attack by another of the molecules, on another bond or on a capping group may be faster. It also left out structures with a further bridge to a metal, which can be much lower. Most of that search ran on a quicker network that we taught to copy the potential, which then refined the lowest. A second search tried more of the waters on each metal, and other ways of sharing them and their protons, at the minima and saddles of the likelier paths, and a third did so again at those that then seemed to decide the barrier. DFT converged those that seemed clearly lower, and ωB97M-V chose among them. B3LYP-D4 binds each of a metal's ligands about 10 kJ/mol more weakly than ωB97M-V. That, and its liking for H₃O⁺, were then allowed for in choosing those forms, the paths and the side wells. All structures are closed shells, so no path by way of radicals, or of the solid's own electrons and holes, was searched.", "structures_and_vibrations": "B3LYP-D4 in PySCF, in a C-PCM continuum of water with SMD's radii (but at least 2 Å for metals), then converged the lowest candidates, followed each saddle downhill to both its ends by relaxations in short steps, and gave the vibrations, by differences of its forces. Its basis is def2-SVP on H to F, and def2-TZVP on heavier atoms without the main groups' f functions, with diffuse functions on N, chalcogens and halogens. Every structure, vibration and energy here is from DFT or beyond. ", "energies": "Final energies are single points by PySCF, in the def2-TZVPD basis with density fitting, in SMD's continuum of water at 25 °C, with SMD18's radii for Br and I and at least 2 Å for each metal. Elements past Kr have def2's scalar-relativistic core potentials, and there is no other relativity, no spin–orbit coupling and no counterpoise correction. The second continuum is C-PCM, with 1.2 times the van der Waals radii (1.32 Å for H, and at least 2.4 Å for metals) and no surface tensions. The values in a vacuum are on the same structures. There most ions with two or more negative charges don't bind their last electrons, which only the basis holds in. CCSD(T) is a composite estimate of its basis limit in a vacuum, with ωB97M-V's solvation energy added: Hartree–Fock in quadruple zeta, MP2's correlation extrapolated from triple and quadruple zeta (both by PySCF), and Psi4's DLPNO-CCSD(T) less its local MP2 in triple zeta, with its normal cut-offs, but for a tight one on pairs and looser ones on triples. The bases are jun-cc-pV(n+d)Z for H, B to F and Al to Cl, cc-pwCVnZ for the d block, and aug-cc-pwCVnZ less its highest diffuse shell for the heavier p block, with core potentials from Cu on. The d block's outer cores and the heavier p block's d shells are correlated, and other cores are frozen. On 14 small reactions of ours, the local approximation was 0.014 eV (0.6% of their mean size) from canonical CCSD(T) on average, and at most 0.04 eV (3%), and bound every complex a little too weakly.", "charges_and_bond_orders": "Charges, Wiberg's bond orders (both in intrinsic atomic orbitals) and frontier levels are ωB97M-V's in SMD. Atoms are numbered by their lines in that point's own structure, and angles are in degrees.", "free_energies": "A free energy adds to each method's energy the zero-point and thermal terms of a rigid rotor and harmonic oscillator, with Grimme's free-rotor entropy for soft modes, at 1 mol/L. Each state is the lowest arrangement that was found for it, with no symmetry number or entropy of conformers, so values are for one bond. Changes of conformer and of hydrogen bonds, the moves of protons away from an intermediate's centre or within the reactants' and products' complexes, and a metal's uptake of water are all taken to be fast.", "barriers_and_rates": "The barrier is the largest rise in free energy along the path, from the separate reactants, their complex, or any intermediate that is reached before that rise's top. B3LYP-D4, with estimated thermal terms, judges which minima off the path are so reached. But where such a minimum seemed deep enough to raise the barrier, and its way in lay within about 30 kJ/mol of that top, ωB97M-V at 25 °C settles it for all methods. Every method's barrier is along the path that is lowest by ωB97M-V, which needn't be its own lowest. Rates are Eyring's, with no tunnelling or recrossing. The continuum is that of pure water at 25 °C at every temperature, which is a rough stand-in for a hot or concentrated bath, and its own entropy is counted in the energy. Bringing molecules together costs a gas's entropy here, so a barrier from the separate reactants probably grows too fast with temperature, by roughly 15 kJ/mol in 100 K, and these rates give no reliable activation energy."}, "known_errors": "These calculations missed their check against measurements, in every method. On 31 measured rates of molecules in water, ωB97M-V's barriers are 13 kJ/mol (17%) off on average, which is over a hundredfold in rate. It orders 49 of 53 clearly different pairs of molecules' rates rightly, but its differences are about as far off as the measured ones are large. Against 19 etch rates of Si, Ge and their compounds, each taken as one site's barrier, it's 27 kJ/mol (30%) off, and orders only 16 of 21 clear pairs rightly, so it doesn't predict selectivities. Its 22 activation energies are 30 kJ/mol (51%) too low on average. No molecule tested an oxidation, fluoride's attack on Si, or any bond of Si or Ge but Si–O, and nothing tested HfO₂, ZrO₂, a low-k film or any III–V compound but AlN. For metals, ωB97M-V's barriers are 15 kJ/mol (29%) too low on average for eight exchanges on dissolved Al and Ga. Against nine etch rates of metals' oxides they are 44 (54%) too low, and order only 8 of 14 clear pairs rightly. Water's own path also runs in such a bath, so a barrier above water's doesn't mean that this etchant slows the step. In our own tests, three new searches in place of the one, with an earlier and less thorough way of following them up, moved 102 barriers by 4 kJ/mol (6%) on average, 13 of them by over 10, and by at most 26. Converging and vibrating the structures again in a triple-zeta basis on every atom moved 21 smaller cases' barriers by 1.2 kJ/mol (1.4%) on average, and by at most 4. The forces leave out the grid's response. Adding it, on a finer grid, moved 34 structures' free energies by 0.3 kJ/mol on average (0.4% of a typical barrier), and by at most 3.", "separate_reactants": {"about": "The zero of every level is the cluster alone at 1 mol/L, and the etchant together with its waters at 1 mol/L, each in the continuum. The cluster's form has OH(Al) and OH(Al)(Al) in place of the named form's O(Al)(Al) and OH₂(Al), since none was found that is clearly lower by ωB97M-V. Its metal has taken up no more water there, so the other levels include any that it then binds.", "cluster": {"centre": "Al6", "centre's_charge": 1.28, "centre's_neighbours": [{"atoms": "Al6–O5", "group": "OH(Al), which leaves", "length_ang": 1.819, "bond_order": 0.43, "charge": -0.89, "hydrogen_bonds_accepted": 0}, {"atoms": "Al6–O7", "group": "OH", "length_ang": 1.75, "bond_order": 0.56, "charge": -0.91, "hydrogen_bonds_accepted": 1, "angle_from_the_leaving_atom": 100}, {"atoms": "Al6–Cl8", "group": "Cl", "length_ang": 2.155, "bond_order": 0.81, "charge": -0.46, "hydrogen_bonds_accepted": 0, "angle_from_the_leaving_atom": 110}, {"atoms": "Al6–Cl9", "group": "Cl", "length_ang": 2.153, "bond_order": 0.81, "charge": -0.46, "hydrogen_bonds_accepted": 0, "angle_from_the_leaving_atom": 108}], "highest_filled_eV": -10.762, "lowest_empty_eV": 0.358, "imaginary_modes_counted_as_real_per_cm": ["12i"]}, "etchant_with_its_waters": {"molecules": "H₃O⁺ + 3 H₂O", "highest_filled_eV": -12.24, "imaginary_modes_counted_as_real_per_cm": ["30i"]}}, "mechanism": "hydrolysis, in which the metal's uptake of water isn't counted as a step of its own", "lowest_path_found": [{"point": "the reactants' complex", "molecules": "Al₂H₁₃O₈Cl₂⁺ + H₂O", "free_energy_at_25_C_kJ_per_mol": {"ωB97M-V": -46.2, "PBE0-D3(BJ)": -32.4, "r²SCAN-D4": -48.7, "LC-ωPBE-D3(BJ)": -39.8, "ωB97M-V in C-PCM": -60.8}, "energy_without_thermal_terms_by_ωB97M-V_kJ_per_mol": -141.1, "centre": "Al6", "centre's_charge": 1.22, "centre's_neighbours": [{"atoms": "Al6–O5", "group": "OH(Al), which leaves", "length_ang": 1.93, "bond_order": 0.35, "charge": -0.89, "hydrogen_bonds_accepted": 0}, {"atoms": "Al6–Cl8", "group": "Cl", "length_ang": 2.365, "bond_order": 0.59, "charge": -0.59, "hydrogen_bonds_accepted": 0, "angle_from_the_leaving_atom": 176}, {"atoms": "Al6–Cl9", "group": "Cl", "length_ang": 2.23, "bond_order": 0.71, "charge": -0.52, "hydrogen_bonds_accepted": 0, "angle_from_the_leaving_atom": 90}, {"atoms": "Al6–O11", "group": "OH", "length_ang": 1.812, "bond_order": 0.48, "charge": -0.88, "hydrogen_bonds_accepted": 2, "angle_from_the_leaving_atom": 87}, {"atoms": "Al6–O12", "group": "OH", "length_ang": 1.798, "bond_order": 0.53, "charge": -0.91, "hydrogen_bonds_accepted": 1, "angle_from_the_leaving_atom": 87}]}, {"point": "saddle 1", "what": "Between the two ends of its descents, Al6–O5 breaks.", "unstable_mode_per_cm": "56i", "that_mode_mostly_changes": ["O5–Al6"], "free_energy_at_25_C_kJ_per_mol": {"ωB97M-V": -14.4, "PBE0-D3(BJ)": -2.3, "r²SCAN-D4": -17.0, "LC-ωPBE-D3(BJ)": -8.0, "ωB97M-V in C-PCM": -29.8}, "energy_without_thermal_terms_by_ωB97M-V_kJ_per_mol": -98.9, "centre": "Al6", "centre's_charge": 1.23, "centre's_neighbours": [{"atoms": "Al6–O5", "group": "OH(Al), which leaves", "length_ang": 2.93, "bond_order": 0.08, "charge": -0.9, "hydrogen_bonds_accepted": 1}, {"atoms": "Al6–O7", "group": "OH", "length_ang": 1.765, "bond_order": 0.56, "charge": -0.91, "hydrogen_bonds_accepted": 1, "angle_from_the_leaving_atom": 73}, {"atoms": "Al6–Cl8", "group": "Cl", "length_ang": 2.178, "bond_order": 0.76, "charge": -0.49, "hydrogen_bonds_accepted": 0, "angle_from_the_leaving_atom": 79}, {"atoms": "Al6–Cl9", "group": "Cl", "length_ang": 2.208, "bond_order": 0.74, "charge": -0.51, "hydrogen_bonds_accepted": 0, "angle_from_the_leaving_atom": 176}, {"atoms": "Al6–O13", "group": "OH", "length_ang": 1.765, "bond_order": 0.55, "charge": -0.91, "hydrogen_bonds_accepted": 1, "angle_from_the_leaving_atom": 72}]}, {"point": "the products' complex", "molecules": "AlH₁₁O₆²⁺ + AlH₂O₂Cl₂⁻ + H₂O", "free_energy_at_25_C_kJ_per_mol": {"ωB97M-V": -27.6, "PBE0-D3(BJ)": -16.8, "r²SCAN-D4": -27.3, "LC-ωPBE-D3(BJ)": -21.1, "ωB97M-V in C-PCM": -34.7}, "energy_without_thermal_terms_by_ωB97M-V_kJ_per_mol": -112.7, "centre": "Al6", "centre's_charge": 1.26, "centre's_neighbours": [{"atoms": "Al6–O5", "group": "OH₂(Al), which leaves", "length_ang": 3.886, "bond_order": 0, "charge": -0.72, "hydrogen_bonds_accepted": 0}, {"atoms": "Al6–O7", "group": "OH", "length_ang": 1.752, "bond_order": 0.57, "charge": -0.92, "hydrogen_bonds_accepted": 1}, {"atoms": "Al6–Cl8", "group": "Cl", "length_ang": 2.175, "bond_order": 0.78, "charge": -0.49, "hydrogen_bonds_accepted": 0}, {"atoms": "Al6–Cl9", "group": "Cl", "length_ang": 2.173, "bond_order": 0.78, "charge": -0.48, "hydrogen_bonds_accepted": 0}, {"atoms": "Al6–O10", "group": "OH", "length_ang": 1.766, "bond_order": 0.53, "charge": -0.9, "hydrogen_bonds_accepted": 2}]}], "barrier": {"at_25_C_kJ_per_mol": {"ωB97M-V": 31.9, "PBE0-D3(BJ)": 30.1, "r²SCAN-D4": 31.7, "LC-ωPBE-D3(BJ)": 31.7, "ωB97M-V in C-PCM": 31.0}, "range_over_the_methods_kJ_per_mol": 1.8, "that_range_as_percent_of_ωB97M-V's_barrier": 6, "by_ωB97M-V_it_runs": "from the reactants' complex to saddle 1", "its_parts_by_ωB97M-V_kJ_per_mol": {"energy_in_a_vacuum": -8.3, "the_continuum": 50.6, "zero_point_energy": -7.2, "thermal_enthalpy": 1.5, "minus_T_times_entropy": -4.7}, "the_same_rise_by_the_structures'_B3LYP-D4_kJ_per_mol": 28.7}, "rates": [{"celsius": 25, "barrier_by_ωB97M-V_kJ_per_mol": 31.9, "log10_of_the_rate_per_second_with_1_mol_per_L_of_etchant": {"ωB97M-V": 7.2, "PBE0-D3(BJ)": 7.5, "r²SCAN-D4": 7.2, "LC-ωPBE-D3(BJ)": 7.2, "ωB97M-V in C-PCM": 7.4}}, {"celsius": 80, "barrier_by_ωB97M-V_kJ_per_mol": 31.2, "log10_of_the_rate_per_second_with_1_mol_per_L_of_etchant": {"ωB97M-V": 8.2, "PBE0-D3(BJ)": 8.5, "r²SCAN-D4": 8.3, "LC-ωPBE-D3(BJ)": 8.3, "ωB97M-V in C-PCM": 8.4}}, {"celsius": 160, "barrier_by_ωB97M-V_kJ_per_mol": 30.4, "log10_of_the_rate_per_second_with_1_mol_per_L_of_etchant": {"ωB97M-V": 9.3, "PBE0-D3(BJ)": 9.5, "r²SCAN-D4": 9.3, "LC-ωPBE-D3(BJ)": 9.3, "ωB97M-V in C-PCM": 9.4}}], "net_reaction": {"about": "That bond's reaction with the neutral reagent, between separate molecules in the continuum with no explicit water, each at 1 mol/L but for water, which is pure. The form of [OH][Al]([OH])(<-[OH2])[O][Al](<-[OH2])([Cl])[Cl] that is used has OH(Al) and OH(Al)(Al) in place of the named form's O(Al)(Al) and OH₂(Al), since none was found that is clearly lower by ωB97M-V. Against eight measured equilibria, ωB97M-V's net reactions are 28 kJ/mol (109%) too favourable for the four in which HF replaces a borate's OH, and 6 (47%) off on average for the rest.", "smiles": "O + [OH][Al]([OH])(<-[OH2])[O][Al](<-[OH2])([Cl])[Cl] >> [OH][Al](<-[OH2])([Cl])[Cl] + [OH][Al]([OH])([OH])<-[OH2]", "free_energy_at_25_C_kJ_per_mol": {"ωB97M-V": 37.5, "PBE0-D3(BJ)": 44.5, "r²SCAN-D4": 43.0, "LC-ωPBE-D3(BJ)": 42.1, "CCSD(T)": 37.1, "ωB97M-V in C-PCM": 46.5}, "energy_without_thermal_terms_by_ωB97M-V_kJ_per_mol": 65.6}, "starts_in_the_search": 12230, "series": ["MCl₂(H₂O)–OM(OH)₂(H₂O), in which what changes is the element M", "AlCl₂(H₂O)–OAl(OH)₂(H₂O) with each etchant"], "structures_ang": {"the separate cluster": ["O -2.290 -1.259 1.326", "Al -0.716 -0.586 1.120", "O -0.046 -0.225 2.669", "O 0.404 -1.656 0.121", "O -0.722 0.831 -0.040", "Al 0.448 1.395 -1.314", "O 1.242 -0.122 -1.676", "Cl 1.769 2.876 -0.476", "Cl -0.681 2.215 -2.953", "H -2.800 -1.521 0.548", "H 0.825 0.193 2.715", "H 0.880 -1.161 -0.658", "H 1.033 -2.251 0.562", "H 2.134 -0.154 -2.049", "H -1.479 1.426 0.107"], "the reactants' complex": ["O -0.673 -1.465 -0.129", "Al -0.841 0.260 0.703", "O -2.450 -0.439 1.536", "O -1.841 0.912 -0.792", "O 0.711 0.873 -0.063", "Al 2.339 -0.060 -0.512", "O 0.167 -0.265 2.230", "Cl 4.266 -1.340 -1.008", "Cl 3.198 1.842 -1.297", "O -1.250 1.931 1.616", "O 1.339 -1.068 -1.639", "O 2.459 -0.476 1.232", "O -0.507 0.430 -2.960", "H 0.107 -1.469 -0.795", "H -2.989 -1.104 1.076", "H -2.780 0.682 -0.871", "H -1.398 0.738 -1.694", "H 1.159 -0.426 1.951", "H -0.133 -1.016 2.765", "H -0.556 -2.232 0.454", "H -0.656 2.220 2.330", "H -3.060 0.167 1.989", "H 0.685 1.778 -0.403", "H -1.466 2.716 1.086", "H 1.804 -1.791 -2.084", "H 3.123 -1.134 1.480", "H -0.964 -0.115 -3.618", "H 0.209 -0.148 -2.584"], "saddle 1": ["O -0.311 -1.950 0.437", "Al -0.031 -0.182 1.097", "O 0.188 1.538 1.980", "O -1.565 -0.459 2.295", "O -0.943 0.551 -0.267", "Al -0.241 -0.389 -2.952", "O -0.783 -1.803 -2.046", "Cl -1.857 0.999 -3.402", "Cl 0.418 -1.174 -4.908", "O -0.409 3.117 -0.044", "O 1.636 -0.011 0.179", "O 1.028 -0.919 2.579", "O 1.185 0.400 -2.275", "H 0.319 -2.654 0.653", "H 0.972 1.698 2.530", "H -2.058 0.323 2.595", "H -2.223 -1.128 2.040", "H -0.847 -2.642 -2.525", "H 0.086 2.307 1.344", "H 0.330 3.365 -0.620", "H -1.888 0.367 -0.323", "H -0.678 2.196 -0.335", "H 2.281 0.627 0.522", "H 1.518 0.174 -0.831", "H 1.824 -1.441 2.383", "H 0.564 -1.366 3.307", "H -0.492 -1.969 -0.579", "H 1.975 0.426 -2.834"], "the products' complex": ["O -1.649 -2.543 0.904", "Al -0.828 -1.253 -0.005", "O 0.979 -1.760 0.507", "O 0.020 0.003 -1.219", "O -0.811 0.043 1.427", "Al 2.684 1.619 0.793", "O 1.193 1.611 1.712", "Cl 2.910 3.447 -0.364", "Cl 4.428 1.379 2.067", "O 2.487 0.231 -0.281", "O -1.799 1.997 -1.408", "O -2.499 -0.499 -0.697", "O -0.765 -2.485 -1.542", "H -1.786 -2.371 1.844", "H 1.092 -2.068 1.420", "H -0.456 0.856 -1.364", "H 0.973 0.214 -1.014", "H 1.060 2.253 2.423", "H 1.699 -1.087 0.317", "H 3.202 -0.002 -0.891", "H -1.619 0.559 1.572", "H -0.017 0.681 1.535", "H -2.065 2.407 -2.246", "H -1.795 2.714 -0.753", "H -2.502 0.462 -0.938", "H -3.299 -0.684 -0.181", "H -0.684 -3.433 -1.346", "H -0.151 -2.291 -2.270"]}, "run_times": ["search by a learned potential (OrbMol-v2) plus a model of solvation (28 atoms): 595 s on 32 vCPUs (AMD EPYC).", "convergence of saddles, with the descents to their ends, by B3LYP-D4 in C-PCM water, in PySCF, 2 runs (28 atoms): 686 to 1,035 s each on 16 vCPUs (AMD EPYC, Intel Xeon).", "relaxation of the lowest candidates by B3LYP-D4 in C-PCM water, in PySCF, 4 runs (28 atoms): 456 to 692 s each on 16 vCPUs (AMD EPYC, Intel Xeon).", "search by a learned potential (OrbMol-v2) plus a model of solvation, 7 runs (13 to 28 atoms): 82 to 757 s each on 16 vCPUs (AMD EPYC, Intel Xeon).", "vibrations by B3LYP-D4 in C-PCM water, in PySCF, 3 runs (28 atoms): 655 to 1,073 s each on 32 vCPUs (AMD EPYC).", "def2-TZVPD single points in PySCF, in four functionals in SMD water, and in ωB97M-V also in C-PCM and a vacuum, 5 runs (28 atoms): 581 to 812 s each on 8 vCPUs (AMD EPYC, Intel Xeon).", "relaxation of the lowest candidates by B3LYP-D4 in C-PCM water, in PySCF, 2 runs (15 atoms): 186 to 209 s each on 8 vCPUs (AMD EPYC).", "vibrations by B3LYP-D4 in C-PCM water, in PySCF, 2 runs (15 atoms): 258 to 293 s each on 16 vCPUs (AMD EPYC).", "def2-TZVPD single points in PySCF, in four functionals in SMD water, and in ωB97M-V also in C-PCM and a vacuum, 6 runs (3 to 15 atoms): 18 to 371 s each on 4 vCPUs (AMD EPYC).", "relaxation of the lowest candidates by B3LYP-D4 in C-PCM water, in PySCF, 4 runs (3 to 13 atoms): 17 to 145 s each on 4 vCPUs (AMD EPYC).", "vibrations by B3LYP-D4 in C-PCM water, in PySCF, 4 runs (3 to 13 atoms): 7 to 184 s each on 4 vCPUs (AMD EPYC, Intel Xeon).", "search by a learned potential (OrbMol-v2) plus a model of solvation, 3 runs (3 to 10 atoms): 10 to 229 s each on 4 vCPUs (AMD EPYC)."]}